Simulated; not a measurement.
{"formula": "Rb2KCrF6", "space_group": "Fm-3m", "property": "magnetocrystalline anisotropy and orbital moments", "method": {"name": "r²SCAN with spin–orbit coupling, by second variation with a local stand-in for r²SCAN's exchange–correlation kernel in the spins' response", "program": "dft", "known_error": "We haven't tested its orbital moments against measurements."}, "notes": ["These values belong to the calculated collinear order, which may well not be the real one, and another order would have others.", "The crystal and its order are cubic, so to second order in the coupling no direction is favoured. The fourth-order constant that is left isn't calculated.", "Orbital moments are means over a site's atoms, within atomic spheres, in second variation, and positive where parallel to the atom's spin.", "The finest k-mesh has 64 points, with 102 empty bands and a smearing of 0.05 eV.", "The remaining notes are on the crystal's structure and ground state.", "In our tests on five chlorides and bromides, the gap in r²SCAN with a U was up to 1.5 eV too narrow. We have tested no fluoride, whose gap may be several eV too narrow.", "r²SCAN+U can choose the wrong magnetic order, or give one to a crystal that really has none."], "caution": "The crystal's structure or ground state is in some doubt; see the notes after the results.", "structure": {"cell": {"a": 8.814}, "sites": [["Rb", "8c", 0.25, 0.25, 0.25], ["K", "4a", 0, 0, 0], ["Cr", "4b", 0.5, 0.5, 0.5], ["F", "24e", 0.2829, 0, 0]], "relaxed_in": "r²SCAN+U (U = 1 eV on Cr)", "starting_structure": "a measured one from the Crystallography Open Database"}, "values": {"anisotropy_constant_MJ_per_m3": null, "spin_magnetisation_T": 0.2, "orbital_moments_μB": {"spins along a": {"Cr": -0.025}}}, "ground_state": {"method": "r²SCAN+U", "program": "dft", "energy_above_hull_meV_per_atom": 0, "magnetic_order": "ferromagnetic", "kind_of_order_is_decided_in_this_method": false}, "notes_on_the_results": {"notes": ["Spin–orbit coupling is added to the collinear state by second variation. In r²SCAN the spin moments within atomic spheres are Cr 2.40 μB. This calculation leaves out the U, so its moments and gap differ from the ground state's. Without spin–orbit coupling, and on a rough k-mesh, the gap is about 3.7 eV.", "The remaining notes are on the crystal's structure and ground state.", "The magnetic order is undecided, since the lowest states are too close to rank with confidence."]}, "run_times": {"this_property": ["r²SCAN single point with force-theorem magnetic anisotropy (10 atoms, 4×4×4 k-mesh, spin-polarised): 24 s on 4 vCPUs (AMD EPYC)."]}}